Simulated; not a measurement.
{"step": "TiCpNCl* + H* → TiCpN* + HCl*", "abbreviations": {"Cp": "cyclopentadienyl, C5H5"}, "face": "TiN(100)", "about": "Part of a network of reactions for the thermal atomic layer deposition of TiN on itself. The slab was cut from the crystal at rev-vdW-DF2's lattice (a = 4.230 Å), and is 6.4 Å thick, with its lowest 50% of atoms held and N and Ti outermost. In rev-vdW-DF2 it had the lowest surface energy of 6 endings with the film's own formula, of 6 low-index faces that aren't polar, each in its smallest cell. In rev-vdW-DF2's tests of this slab with Cl, CO and an adatom, a finer k-mesh than the energies' moved an energy of adsorption by up to 0.03 eV (1.4%), a wider cell (where the site was the same) by 0.010 eV (0.5%), and more held layers by 0.12 eV (6.2%), where the percentages are of those energies' mean size. Its low work function can bring the program's warning of density in the vacuum, but 7.5 Å more vacuum moved the energies of NH₃, NH₂ and Br by under 0.001 eV (0.1% of their binding). Vibrations are taken on a rigid slab, so by the reduced mass the stretch of a bond to one of its N, other than H's, can be a quarter or more too low.", "method": "Plane-wave PAW DFT in our DFT code. rev-vdW-DF2 made the structures and vibrations, from starts that learned potentials proposed, and r²SCAN+rVV10, optB88-vdW and RPBE are single points on those structures. optB88-vdW is close kin to rev-vdW-DF2, so their agreement shows little, and RPBE has no dispersion, so it binds large fragments too weakly. A star marks what is adsorbed. Each fragment is alone in its cell on a clean face, where a film that grows is crowded and rough. Energies are electronic, with no zero-point energy unless they say so. The slab is Ti48N48, with its lowest 48 atoms held, in a cell of 1.07 nm² by 25 Å, with a dipole correction. Its k-mesh is 2×2 shifted for structures and 3×3 for energies, which are extrapolated from a Gaussian smearing of 0.2 eV. Each energy had a search for lower electronic states. rev-vdW-DF2's also tested for a magnet, and the other methods have spin only where it found one. Reactants and products are each at their lowest found, and apart, from runs that aren't among those timed here.", "search": "The learned potential PET-MAD began 36 scans and 80 guesses with the bonds half made, and refined the lowest.", "known_errors": ["Against 9 binding energies of H, O and small molecules on Ru, Rh and Ir, derived from measurements, the mean absolute error was 0.33 eV (29% of the mean size) in rev-vdW-DF2, 0.49 (43%) in r²SCAN+rVV10, 0.33 (29%) in optB88-vdW and 0.29 (25%) in RPBE. In rev-vdW-DF2, all of them were too strong. RPBE's error is mostly that of NH₃ and two alkanes, which it binds too weakly or not at all. In rev-vdW-DF2, 7 differences between them of over 0.2 eV (0.61 on average) were 25% off, and 100% had the right sign. So rev-vdW-DF2 missed our pass mark (0.2 eV and 25%, with differences under 50% off and 85% right in sign). Trends between faces are barely tested. No measured case had a halogen, a precursor or a large ligand, or was on Mo or a compound.", "In all 26 whole reactions that were checked against tabulated enthalpies (of metal halides, carbonyls and RuO₄), all four methods put the way from the gaseous precursor to the film too far uphill, by a mean 1.6 to 1.9 eV a molecule (47% to 57% of the mean size). Their spread doesn't show this error, and how it's shared among the steps is unknown.", "A random 162 steps were searched again on PET-MAD alone, about three times as hard and from another seed. In rev-vdW-DF2 its top was over 0.1 eV lower (about 14% of a typical barrier) in 24, and that much higher in 11. Only 10 of the lower ones were converged saddles that lead to the products, and those were at most 0.5 eV lower.", "As a test of the program alone, VASP made r²SCAN+rVV10 single points on the same structures for 1099 steps of smaller fragments without spin. Its barriers differed from our DFT code's by a mean 0.004 eV (0.6% of their mean size), and by at most 0.03."], "outcome": "Its barrier is unknown, which doesn't show that the step is slow. The search with the potential found no path from these reactants to these products.", "notes": ["HCl* has no energy, as it relaxed to Cl* + H*."], "run_times": ["a search for a fragment's poses with the learned potential PET-MAD (109 atoms): 657 s on 16 vCPUs (Intel Xeon).", "a search for a step's saddles with the learned potential PET-MAD (110 atoms): 1,755 s on 16 vCPUs (AMD EPYC)."]}